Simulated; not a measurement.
{"material": "amorphous W₄₅Al₂₅Hf₁₅Si₁₅", "family": "amorphous metals", "design": {"base": "W", "second": "Al", "second_percent": 25, "third": "Si", "third_percent": 15, "fourth": "Hf", "fourth_percent": 15}, "nominal_atomic_percent": {"Al": 25.0, "Hf": 15.0, "Si": 15.0, "W": 45.0}, "method": "One cell of this glass, which learned potentials quenched from the melt and DFT then relaxed. One cell's values scatter about the glass's. So fast a quench leaves more disorder than a real glass has, and the composition may really crystallise or unmix. VASP then calculated the cells in r²SCAN at one k-point, without spin. A cell counts as relaxed if no force is over 0.15 eV/Å. For the moduli, our DFT code relaxed the atoms of this cell further, to a tolerance of 0.01 eV/Å, in r²SCAN at one k-point, at VASP's volume and with spin treated as in VASP. No atom moved by more than 0.05 Å. Our DFT code then relaxed the atoms again under each of six strains, at ±1%. A cell gives no moduli if an atom then moves by over 0.15 Å. One k-point is coarse for a metal, so a finer mesh could move the moduli either way. The moduli are Voigt's averages, an upper bound. Neighbours are counted within the mean of their solid-angle shells, and their means are over the atoms. The mean bond length averages each kind of bond's median. The formation energy is from the elements' crystals and molecules, whose runs had their own cutoff and k-meshes, with no correction.", "check_against_measurements": {"summary": "Against measurements on amorphous metals, this method's mean error, and its root-mean-square error in a change, were: density 3% high and 9% (31 cases); Young's modulus 9% low and 17% (58 cases, and 2 with no value). Over amorphous materials of all sorts, they were 1% high and 2% for 50 bond lengths, and 1% high and 13% for 53 coordination numbers. No formation energy or thermal conductivity was compared. Magnetisations were compared almost only for alloys rich in Fe, Co and Ni. The spins start parallel, so a dilute alloy can keep a moment here and really be no ferromagnet, as Co₄₅Y₅₅ did, with 0.12 T. Moduli for which DFT relaxed the atoms under strain, as here, weren't compared with measurements. In those that were, a learned potential proposed how the atoms shift, which relaxes them less fully, and so gives stiffer values. So this record's method is probably further below measured moduli, on average, than that comparison shows.", "properties": {"density": {"bar": "missed, with an error in a change of 9%, against a bar of 5.5% and 80% for predicting no change", "least_change_taken_as_resolved": "10%"}, "Young's modulus": {"bar": "unchecked", "least_change_taken_as_resolved": "22%"}}}, "atoms_in_the_cell": {"Al": 26, "Hf": 15, "Si": 15, "W": 46}, "density_g_per_cm3": 12.228, "youngs_modulus_gpa": 145.999, "mean_coordination": 12.235, "mean_bond_length_angstrom": 2.84, "formation_energy_ev_per_atom": -0.018, "bulk_modulus_gpa": 179.972, "shear_modulus_gpa": 53.487, "failures": [], "structure_from_the_learned_potential": {"cubic_cell_side_angstrom": 11.859, "positions_angstrom": {"Al": [[5.534, 11.365, 11.076], [6.091, 7.94, 10.884], [11.48, 4.991, 9.06], [3.26, 5.752, 8.279], [10.776, 2.623, 8.089], [4.303, 11.498, 4.402], [6.352, 9.1, 8.526], [0.622, 6.073, 3.825], [0.848, 9.464, 9.604], [9.901, 0.205, 7.466], [5.407, 7.301, 4.39], [4.413, 9.129, 0.424], [3.885, 2.238, 2.569], [3.191, 4.383, 1.374], [9.518, 1.352, 9.995], [11.319, 3.202, 11.071], [6.315, 0.359, 6.232], [0.747, 6.07, 6.873], [1.926, 10.814, 5.698], [10.361, 6.505, 5.576], [1.378, 6.895, 9.924], [8.168, 0.087, 11.709], [0.3, 10.695, 0.048], [6.039, 2.006, 4.033], [1.916, 0.889, 3.987], [2.098, 8.47, 7.297]], "Hf": [[3.771, 6.529, 11.43], [10.152, 6.92, 2.542], [3.208, 11.473, 1.549], [3.95, 1.875, 11.589], [6.621, 2.284, 10.388], [2.103, 3.932, 10.317], [10.767, 7.727, 8.272], [10.101, 10.534, 9.977], [1.801, 3.65, 4.278], [0.824, 5.742, 0.711], [8.78, 4.608, 6.849], [3.177, 7.248, 2.574], [6.178, 5.494, 8.701], [8.995, 1.818, 5.316], [5.016, 4.74, 3.735]], "Si": [[0.541, 8.105, 2.038], [0.304, 11.851, 2.329], [3.764, 3.979, 6.134], [4.9, 4.267, 10.763], [10.734, 9.526, 3.216], [8.307, 7.559, 0.672], [8.869, 9.651, 7.779], [8.711, 6.191, 9.102], [5.302, 9.338, 3.007], [2.473, 1.608, 8.951], [7.526, 3.979, 4.436], [11.443, 3.494, 5.834], [1.362, 1.176, 11.524], [8.604, 11.054, 5.144], [6.187, 5.586, 6.098]], "W": [[9.97, 4.401, 4.091], [6.026, 7.077, 1.762], [8.456, 2.326, 2.557], [4.764, 7.601, 7.066], [7.875, 7.37, 6.975], [7.157, 5.489, 11.328], [4.881, 0.494, 8.676], [1.93, 8.668, 0.084], [9.554, 8.86, 5.445], [6.929, 9.89, 1.035], [8.059, 8.96, 3.201], [9.379, 11.71, 2.746], [8.467, 8.362, 10.066], [0.642, 1.219, 6.478], [10.624, 1.015, 0.665], [11.201, 8.124, 11.479], [1.653, 9.945, 3.265], [1.261, 2.481, 1.696], [8.731, 3.042, 0.17], [8.024, 5.14, 2.019], [10.731, 3.929, 1.702], [5.915, 3.711, 1.205], [3.485, 8.932, 4.855], [9.594, 9.788, 0.899], [7.885, 6.511, 4.399], [8.956, 3.868, 9.597], [7.459, 11.516, 8.976], [4.402, 10.363, 6.912], [11.708, 10.18, 7.249], [0.427, 8.42, 5.21], [1.641, 3.646, 7.406], [11.252, 1.998, 3.583], [11.239, 11.349, 4.84], [2.803, 11.058, 10.685], [6.554, 9.447, 5.46], [0.241, 0.519, 9.41], [6.284, 1.17, 1.361], [9.912, 5.69, 11.511], [7.883, 2.026, 7.937], [6.057, 3.098, 6.454], [3.754, 8.696, 9.36], [2.989, 6.353, 5.506], [4.371, 3.17, 8.53], [3.357, 1.372, 6.325], [6.793, 11.45, 3.395], [2.295, 11.131, 8.154]]}}, "structure_relaxed_by_dft": {"cubic_cell_side_angstrom": 11.851, "positions_angstrom": {"Al": [[5.494, 11.372, 11.11], [6.094, 7.912, 10.914], [11.456, 5.028, 9.037], [3.215, 5.808, 8.247], [10.841, 2.625, 8.143], [4.342, 11.495, 4.427], [6.339, 9.063, 8.553], [0.64, 6.02, 3.781], [0.829, 9.482, 9.614], [9.864, 0.213, 7.473], [5.406, 7.326, 4.388], [4.383, 9.086, 0.456], [3.878, 2.266, 2.587], [3.155, 4.402, 1.445], [9.508, 1.344, 9.992], [11.297, 3.177, 11.028], [6.334, 0.378, 6.265], [0.728, 6.043, 6.774], [1.916, 10.789, 5.706], [10.356, 6.505, 5.527], [1.349, 6.914, 9.917], [8.136, 0.047, 11.677], [0.261, 10.669, 0.072], [6.031, 1.994, 4.047], [1.931, 0.883, 4.007], [2.049, 8.468, 7.278]], "Hf": [[3.736, 6.474, 11.43], [10.141, 6.913, 2.533], [3.204, 11.484, 1.545], [3.944, 1.932, 11.621], [6.606, 2.233, 10.336], [2.075, 3.909, 10.25], [10.768, 7.784, 8.184], [10.059, 10.526, 9.915], [1.829, 3.624, 4.333], [0.808, 5.727, 0.697], [8.787, 4.601, 6.836], [3.124, 7.237, 2.593], [6.158, 5.636, 8.726], [9.001, 1.816, 5.338], [5.067, 4.756, 3.725]], "Si": [[0.527, 8.071, 2.007], [0.331, 11.836, 2.338], [3.802, 3.953, 6.084], [4.945, 4.259, 10.708], [10.748, 9.527, 3.177], [8.282, 7.539, 0.66], [8.816, 9.65, 7.744], [8.786, 6.157, 9.023], [5.286, 9.361, 3.018], [2.458, 1.609, 8.937], [7.537, 3.994, 4.457], [11.449, 3.448, 5.842], [1.378, 1.19, 11.503], [8.625, 11.038, 5.111], [6.147, 5.607, 6.111]], "W": [[9.981, 4.38, 4.112], [6.03, 7.059, 1.775], [8.456, 2.383, 2.586], [4.748, 7.663, 7.069], [7.869, 7.374, 6.961], [7.168, 5.449, 11.326], [4.85, 0.483, 8.735], [1.916, 8.64, 0.062], [9.616, 8.864, 5.428], [6.881, 9.886, 1.047], [8.076, 8.953, 3.19], [9.394, 11.717, 2.71], [8.491, 8.283, 10.01], [0.64, 1.198, 6.476], [10.619, 1.041, 0.687], [11.068, 8.094, 11.426], [1.664, 9.911, 3.251], [1.261, 2.453, 1.72], [8.704, 3.001, 0.179], [8.049, 5.155, 2.028], [10.719, 3.926, 1.7], [5.895, 3.737, 1.173], [3.493, 8.944, 4.867], [9.525, 9.784, 0.919], [7.86, 6.511, 4.42], [8.95, 3.86, 9.61], [7.399, 11.509, 8.914], [4.443, 10.387, 6.91], [11.699, 10.247, 7.294], [0.486, 8.369, 5.086], [1.684, 3.687, 7.38], [11.257, 1.997, 3.601], [11.251, 11.308, 4.818], [2.792, 11.026, 10.695], [6.585, 9.447, 5.534], [0.246, 0.483, 9.443], [6.275, 1.165, 1.373], [9.91, 5.648, 11.538], [7.896, 2.024, 7.927], [6.071, 3.119, 6.487], [3.698, 8.63, 9.39], [3.0, 6.33, 5.477], [4.338, 3.215, 8.5], [3.362, 1.394, 6.359], [6.84, 11.446, 3.405], [2.316, 11.135, 8.16]]}}, "run_times": ["tight r²SCAN relaxation in our DFT code, 6 runs (98 to 102 atoms): 26 to 84 s each on 16 vCPUs (AMD EPYC, Intel Xeon).", "r²SCAN relaxations in our DFT code at a strain of each sign, 26 runs (98 to 102 atoms): 45 to 336 s each on 16 vCPUs (AMD EPYC, Intel Xeon)."]}